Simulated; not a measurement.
{"formula": "ZnGeF4", "space_group": "P-1", "property": "effective masses", "method": {"name": "r²SCAN+rVV10 without spin–orbit coupling or phonons, as the bare bands' conductivity masses, averaged over each edge's carriers at 300 K", "program": "The DFT code and BoltzTraP2 26.3.1", "known_error": "In our tests against HSE06 with spin–orbit coupling, r²SCAN's mean masses were 8% off for the electrons of 12 semiconductors and 13% off for the holes of nine, which were mostly too light."}, "notes": ["A carrier's mass is the harmonic mean over directions.", "The distance to the next band is the least at one k-point, among the states within 0.1 eV of the edge.", "Coordinates of k are in the reciprocal axes of the conventional cell.", "The remaining notes are on the crystal's structure and ground state.", "The gap of a halide in r²SCAN+rVV10 is typically 25 to 35% too narrow, by our tests."], "values": {"electron_mass_mₑ": 0.74, "electron_masses_by_direction_mₑ": {"at 13° from [01−1]": 0.5, "at 21° from [110]": 0.8, "at 21° from the normal to the bc plane": 1.2}, "electron_mass_within_layers_mₑ": 0.78, "electron_density_of_states_mass_mₑ": 0.79, "effective_density_of_conduction_states_at_300_K_per_cm3": 1.8e+19, "conduction_bottom_at": "zone-boundary point k = (0, 0, 0.5)", "distance_to_the_next_conduction_band_eV": 0.88, "hole_mass_mₑ": 2.9, "hole_masses_by_direction_mₑ": {"at 7° from the normal to the ac plane": 1.6, "at 9° from the normal to the bc plane": 3.2, "at 8° from c": 9.9}, "hole_mass_within_layers_mₑ": 2.3, "hole_density_of_states_mass_mₑ": 3.7, "effective_density_of_valence_states_at_300_K_per_cm3": 1.8e+20, "valence_top_at": "zone-boundary point k = (0, 0, 0.5)", "distance_to_the_next_valence_band_eV": 0.78}, "structure": {"cell": {"a": 4.993, "b": 5.14, "c": 7.16, "alpha": 68.87, "beta": 66.49, "gamma": 85.5}, "sites": [["Zn", "1a", 0, 0, 0], ["Zn", "1e", 0.5, 0.5, 0], ["Ge", "2i", 0.2126, 0.7075, 0.5902], ["F", "2i", -0.0219, 1.0226, 0.287], ["F", "2i", 0.1668, 0.4464, 0.3099], ["F", "2i", 0.2179, 0.4126, 0.8584], ["F", "2i", 0.3863, 0.8674, 0.9058]], "relaxed_in": "r²SCAN+rVV10", "starting_structure": "a calculated one from the Alexandria database"}, "ground_state": {"method": "r²SCAN+rVV10", "program": "dft", "energy_above_hull_meV_per_atom": 76, "magnetic_order": "none"}, "run_times": {"this_property": ["r²SCAN+rVV10 single point with band energies, 5 runs (12 atoms, 72 k-points): from 6 s (bands at 265 k-points) to 13 s (bands at 166 k-points) on 16 vCPUs (AMD EPYC), summing to 49 s.", "BoltzTraP2, band interpolation and Boltzmann transport (12 atoms, 2 bands, 673 irreducible k-points): 11 s on 4 vCPUs (AMD EPYC).", "Together these used 14 vCPU-minutes."]}}